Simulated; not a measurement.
{"formula": "YIr2Al4", "space_group": "Pnma", "property": "orbital make-up of the electronic states", "method": {"name": "r²SCAN, with Löwdin's projections of the states", "program": "our DFT code", "known_error": "In our tests on 61 crystals, our DFT code and VASP agreed within 0.05 eV on a centre and 1 point on a share nine times in ten, but another choice of orbitals often changes a share by 10 to 60% of itself, and typically moves a centre by 0.1 eV, or by 0.3 for an early metal's d and 0.7 for a metal's p."}, "notes": ["Our DFT code projects the states on free atoms' orbitals, made orthogonal by Löwdin's method, and our own script averages over energy, so counts and shares are approximate.", "A shell's centre is the mean energy of the middle 80% of its filled states, over all its element's atoms, and its marks are the means around their 10% and 90% points. Its count includes its share of the bonds, so a formally empty shell has one too.", "Energies are from the Fermi level, and states are counted down to −12 eV, or −17 for Y 4d and Al 3p. A shell may have gaps between its marks, so its centre is a mean and needn't be a level. Weight in a distant band can pull a mark far out, and the centre too.", "Densities of states are of both spins, and are converged to about 5%, except beside narrow peaks and in dips. Those at the Fermi level are averaged over about 0.1 eV, so beside a steep edge they take in its tail.", "The rest of the states lies in shells that aren't named, such as most elements' outer s, or in no orbital, as between the atoms. Most metals' empty p shells aren't projected on, so their neighbours' counts and shares take in part of that weight.", "The d shell of Y is wide enough to take in part of the neighbours' states, so its weight in the filled states and at the Fermi level can be too high.", "These states are calculated without spin–orbit coupling, which would split Ir 5d."], "structure": {"cell": {"a": 17.116, "b": 4.254, "c": 6.573}, "sites": [["Y", "4c", 0.1407, 0.25, 0.0251], ["Ir", "4c", 0.2141, 0.25, 0.5421], ["Ir", "4c", 0.4627, 0.25, 0.7443], ["Al", "4c", 0.0691, 0.25, 0.4927], ["Al", "4c", 0.3022, 0.25, 0.24], ["Al", "4c", 0.3146, 0.25, 0.8367], ["Al", "4c", 0.4679, 0.25, 0.3529]], "relaxed_in": "r²SCAN", "starting_structure": "a calculated one from the Alexandria database"}, "values": {"filled_shells": {"Y 4d": {"electrons_per_atom": 2.2, "centre_eV": -2.62, "lower_mark_eV": -6.2, "upper_mark_eV": -0.3}, "Ir 5d": {"electrons_per_atom": 8.2, "centre_eV": -2.95, "lower_mark_eV": -4.8, "upper_mark_eV": -1.3}, "Al 3p": {"electrons_per_atom": 2.0, "centre_eV": -3.51, "lower_mark_eV": -7.2, "upper_mark_eV": -0.5}}, "states_at_the_fermi_level_per_eV_per_atom": 0.5, "mean_states_per_eV_per_atom_in_ranges_from_the_fermi_level": {"−1.5 to 0 eV": 0.51, "−0.3 to 0 eV": 0.56, "0 to 0.3 eV": 0.43, "0 to 1.5 eV": 0.38}, "shares_at_the_fermi_level_percent": {"Al 3p": 41, "Ir 5d": 26, "Y 4d": 22, "the rest": 10}, "states_at_the_fermi_level_per_eV_per_atom_of_its_element": {"Y 4d": 0.78, "Ir 5d": 0.46, "Al 3p": 0.36}}, "ground_state": {"method": "r²SCAN", "program": "our DFT code", "energy_above_hull_meV_per_atom": 108, "magnetic_order": "none"}, "notes_on_the_results": {"notes": ["Within 1.5 eV of the Fermi level the density of states, per eV and atom and averaged over about 0.1 eV, is highest (0.59) at −0.35 eV. Within 1.5 eV of the Fermi level it is lowest (0.24) at the upper end of that range."]}, "run_times": {"this_property": ["Our DFT code, r²SCAN single point with density of states (28 atoms, 144 k-points, 640-point k-mesh for the density of states): 1.9 min on 16 vCPUs (Intel Xeon)."]}}